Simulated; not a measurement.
{"formula": "CsK2TaO4", "space_group": "I-42m", "property": "effective masses", "method": {"name": "r²SCAN without spin–orbit coupling or phonons, as the bare bands' conductivity masses, averaged over each edge's carriers at 300 K", "program": "The DFT code and BoltzTraP2 26.3.1", "known_error": "We have no test on bands as narrow as its holes', whose masses depend strongly on the functional, and whose real carriers often hop as small polarons, while in our tests the electrons' masses of 12 semiconductors were 8% off HSE06's."}, "notes": ["A carrier's mass is the harmonic mean over directions.", "The distance to the next band is the least at one k-point, among the states within 0.1 eV of the edge.", "The remaining notes are on the crystal's structure and ground state.", "In a wide-gap oxide of Ti, V, Nb, Ta, Mo or W, the gap in r²SCAN is typically 0 to 15% below the measured edge of absorption, by our tests."], "values": {"electron_mass_mₑ": 0.54, "electron_masses_by_direction_mₑ": {"in the ab plane": 0.53, "along c": 0.55}, "electron_density_of_states_mass_mₑ": 0.53, "effective_density_of_conduction_states_at_300_K_per_cm3": 9.7e+18, "conduction_bottom_at": "Γ", "distance_to_the_next_conduction_band_eV": 2.01, "hole_mass_mₑ": 10, "hole_masses_by_direction_mₑ": {"in the ab plane": 8.1, "along c": 24}, "hole_density_of_states_mass_mₑ": 16, "effective_density_of_valence_states_at_300_K_per_cm3": 1.5e+21, "valence_top_at": "Γ", "distance_to_the_next_valence_band_eV": 0.0}, "structure": {"cell": {"a": 6.531, "c": 8.086}, "sites": [["Cs", "2a", 0, 0, 0], ["K", "4d", 0, 0.5, 0.25], ["Ta", "2b", 0, 0, 0.5], ["O", "8i", 0.1657, 0.1657, 0.3696]], "relaxed_in": "r²SCAN", "starting_structure": "a calculated one from the Alexandria database"}, "ground_state": {"method": "r²SCAN", "program": "dft", "energy_above_hull_meV_per_atom": 6, "magnetic_order": "none"}, "notes_on_the_results": {"notes": ["Two bands meet at the valence top, to within 5 meV."]}, "run_times": {"this_property": ["r²SCAN single point with band energies, 3 runs (8 atoms, 75 k-points): from 18 s (bands at 40 k-points) to 46 s (bands at 168 k-points) on 4 vCPUs (Intel Xeon), summing to 85 s.", "r²SCAN single point with band energies, 2 runs (8 atoms, 75 k-points, bands at 320 k-points): 14 to 26 s each on 16 vCPUs (Intel Xeon).", "BoltzTraP2, band interpolation and Boltzmann transport (8 atoms, 7 bands, 312 irreducible k-points): 6 s on 4 vCPUs (Intel Xeon).", "Together these used 17 vCPU-minutes."]}}